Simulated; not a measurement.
{"formula": "YPSe3S", "space_group": "P-1", "property": "orbital make-up of the electronic states", "method": {"name": "r²SCAN+rVV10, with Löwdin's projections of the states", "program": "our DFT code", "known_error": "In our tests on 61 crystals, our DFT code and VASP agreed within 0.05 eV on a centre and 1 point on a share nine times in ten, but another choice of orbitals often changes a share by 10 to 60% of itself, and typically moves a centre by 0.1 eV, or by 0.3 for an early metal's d and 0.7 for a metal's p."}, "notes": ["Our DFT code projects the states on free atoms' orbitals, made orthogonal by Löwdin's method, and our own script averages over energy, so counts and shares are approximate.", "A shell's centre is the mean energy of the middle 80% of its filled states, over all its element's atoms, and its marks are the means around their 10% and 90% points. Its count includes its share of the bonds, so a formally empty shell has one too.", "Energies are from the valence-band top, and states are counted down to −17 eV. A shell may have gaps between its marks, so its centre is a mean and needn't be a level. Weight in a distant band can pull a mark far out, and the centre too.", "The shares of the highest filled and the lowest empty state are means over any states that are degenerate with them. Those within 0.3 eV can differ, since a flatter band nearby can outweigh that state.", "The rest of the states lies in shells that aren't named, such as most elements' outer s, or in no orbital, as between the atoms. Most metals' empty p shells aren't projected on, so their neighbours' counts and shares take in part of that weight.", "The d shell of Y is wide enough to take in part of the neighbours' states, so its weight in the filled states can be too high.", "These states are calculated without spin–orbit coupling, which would split Se 4p.", "The remaining notes are on the crystal's structure and ground state.", "The gap in r²SCAN+rVV10 is typically 20 to 30% too narrow, by our tests."], "caution": "The crystal's structure or ground state is in some doubt; see the notes after the results.", "structure": {"cell": {"a": 6.588, "b": 6.67, "c": 7.165, "alpha": 87.01, "beta": 87.03, "gamma": 85.32}, "sites": [["Y", "2i", 0.2052, 0.2227, 0.0638], ["P", "2i", 0.3025, 0.754, 0.7974], ["Se", "2i", 0.0904, 0.0224, 0.736], ["Se", "2i", 0.3792, 0.7657, 0.0959], ["Se", "2i", 0.4275, 0.2619, 0.3874], ["S", "2i", 0.1156, 0.5235, 0.7722]], "relaxed_in": "r²SCAN+rVV10", "starting_structure": "a calculated one from the Open Quantum Materials Database"}, "values": {"filled_shells": {"Y 4d": {"electrons_per_atom": 1.7, "centre_eV": null, "lower_mark_eV": null, "upper_mark_eV": -0.9}, "P 3p": {"electrons_per_atom": 2.9, "centre_eV": null, "lower_mark_eV": null, "upper_mark_eV": -4.0}, "Se 4p": {"electrons_per_atom": 4.4, "centre_eV": -2.23, "lower_mark_eV": -5.5, "upper_mark_eV": -0.6}, "S 3p": {"electrons_per_atom": 4.6, "centre_eV": -2.85, "lower_mark_eV": -5.9, "upper_mark_eV": -1.0}}, "shares_within_0.3_eV_of_the_valence_band_top_percent": {"Se 4p": 88, "S 3p": 5, "Y 4d": 3, "P 3p": 1, "the rest": 3}, "shares_within_0.3_eV_of_the_conduction_band_bottom_percent": {"Y 4d": 37, "Se 4p": 25, "S 3p": 8, "P 3p": 2, "the rest": 29}, "shares_of_the_highest_filled_state_percent": {"Se 4p": 89, "S 3p": 5, "Y 4d": 3, "P 3p": 1, "the rest": 3}, "shares_of_the_lowest_empty_state_percent": {"Y 4d": 37, "Se 4p": 26, "S 3p": 6, "the rest": 31}}, "ground_state": {"method": "r²SCAN+rVV10", "program": "our DFT code", "energy_above_hull_meV_per_atom": 11, "magnetic_order": "none"}, "notes_on_the_results": {"notes": ["Part of Y 4d lies far down, among the s bands, which pull its lower mark down to −11.7 eV, and can pull its centre too, which comes out at −3.24 eV, so neither is given as a value.", "Part of P 3p lies far down, among the s bands, which pull its lower mark down to −13.0 eV, and can pull its centre too, which comes out at −6.99 eV, so neither is given as a value.", "The remaining notes are on the crystal's structure and ground state.", "Another structure of this formula, one from OQMD in space group P-1 too but with its atoms arranged differently, lies 9 meV per atom below the crystal."]}, "run_times": {"this_property": ["Our DFT code, r²SCAN+rVV10 single point with density of states (12 atoms, 4×4×4 k-mesh, 648-point k-mesh for the density of states): 52 s on 16 vCPUs (AMD EPYC)."]}}